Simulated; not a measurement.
{"formula": "VMoTeSe3", "space_group": "P3m1", "property": "magnetic ground state among collinear orders", "method": {"name": "r²SCAN+rVV10", "program": "dft", "known_error": "On metals of V to Ni other than oxides and halides in our tests, it told rightly whether a magnet has a net moment or is an antiferromagnet in 82 of 96, made strong magnets' net moments 14% too large on average, and gave moments to 13 of 22 that have no magnetic order. Its competing phases and elements may have used any of our builds. Put on one zero, their energies agreed within 0.13 meV per atom in nine of ten, but about one magnetic run in fifty ended in another state."}, "notes": ["The moments are spins alone, and a site's is that within a sphere whose radius is about 0.4 of its atom's shortest bond.", "A label such as Se2 counts that element's sites, in the structure's order.", "The values with spin–orbit coupling rest on a further run, with no atom moved and the spins started along c. All the others leave it out.", "The polarisation is averaged over about 0.1 eV.", "Moments that are too large can reverse the polarisation's sign, as they do in iron.", "In our tests, without rVV10, r²SCAN made most magnetic metals' net moments too large, a few by over half. A weak moment can be several times too large, and even a large one may not be real.", "Without a U, r²SCAN+rVV10 can turn an insulating sulfide or selenide with moments into a metal, as r²SCAN did GaV₄S₈ in our tests, though most such metals had no gap in HSE06 either."], "caution": "Some of these results are doubtful; see the notes after them.", "structure": {"cell": {"a": 3.387, "c": 13.152}, "sites": [["V", "1a", 0, 0, 0], ["Mo", "1b", "1/3", "2/3", 0.518], ["Te", "1a", 0, 0, 0.3758], ["Se", "1a", 0, 0, 0.6403], ["Se", "1b", "1/3", "2/3", 0.1194], ["Se", "1b", "1/3", "2/3", 0.8811]], "relaxed_in": "r²SCAN+rVV10", "starting_structure": "a calculated one, made by putting other elements into a structure from the Materials Project or the Crystallography Open Database and relaxing it with the learned potential PET-OMat"}, "values": {"magnetic_order": "ferromagnetic", "kind_of_order_is_decided_in_this_method": false, "net_moment_μB_per_formula_unit": 1.01, "magnetisation_T": 0.09, "site_moments_μB": {"V": 1.11, "Se2": -0.1, "Se3": -0.11}, "spin_polarisation_at_fermi_level_percent": 64, "with_spin_orbit": {"sizes_of_spin_moments_μB": {"V": 1.11}, "net_spin_moment_μB_per_formula_unit": 1.01}, "without_it_on_the_same_k_points": {"sizes_of_spin_moments_μB": {"V": 1.11}, "net_spin_moment_μB_per_formula_unit": 1.01}, "list_of_orders": [{"order": "spins opposed in none of the V–V pairs at 3.39 Å and all at 13.15 Å", "energy_meV_per_magnetic_atom": 0.0}, {"order": "parallel spins", "energy_meV_per_magnetic_atom": 0}, {"order": "spins opposed in none of the V–V pairs at 3.39 Å and half at 13.15 Å", "energy_meV_per_magnetic_atom": 0.0}, {"order": "spins opposed in 1/3 of the V–V pairs at 3.39 Å and none at 13.15 Å", "energy_meV_per_magnetic_atom": 37}]}, "ground_state": {"method": "r²SCAN+rVV10", "program": "dft", "energy_above_hull_meV_per_atom": 79}, "notes_on_the_results": {"notes": ["By their coarse meshes of k-points, the list's energies can be several meV off.", "The crystal's relaxation moved far from the starting structure.", "The magnetic order is undecided, since the lowest states are too close to rank with confidence. One of them has opposed spins and no net moment, and the values are for another.", "This is the lowest state found from 11 collinear starts. The list's distances and energies, per V, are from rougher runs with fewer k-points, on the structure relaxed from parallel spins. With the two compared states relaxed and with the full k-points, the best other state lies within 0.1 meV per V of it. The list leaves out further states, from +103 up.", "The V ions lie on a symmetry axis and, by a rough count from the net moment, may have their d level partly filled, and no run started from a Jahn–Teller distortion that alternates from ion to ion. So r²SCAN+rVV10 could have missed a gap that needs such a distortion, or an order of the orbitals or charges.", "The minority spin has a gap of 0.13 eV, with the Fermi level within 0.05 eV of its lower edge."]}}